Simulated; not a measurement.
{"property": "binding of a point defect to a dislocation", "host": "SiC", "host_structure": "zinc-blende", "dislocation": "Lomer edge dislocation", "burgers_vector": "1/2⟨110⟩, 3.08 Å long", "line": "⟨110⟩", "glide_plane": "{001}", "core": "Si core", "form": "5/7 ring (rings as seen along the line)", "defect": "interstitial Si", "series": ["Interstitials at the Lomer edge dislocation (Si core) in 3C-SiC, by defect", "Interstitial Si at the dislocations of 3C-SiC, by dislocation"], "definition": "The defect's energy in the perfect crystal less that at its best place found at the core, each over the same cell without it, so that a positive value means attraction. The defect is defined by the atoms added and removed, and may take any shape. The main value has the Fermi level at the middle of each method's own gap, and on each side the charge that HSE06 makes stable there, among those found. The cores' own bands keep their filling.", "cell": "A periodic cell of 560 atoms, 12.3 Å long along the line, has two straight dislocations of opposite sign. Each lies 15 Å from the nearest other, and the cell was strained to cancel its mean stress, except along the line. The two cores are chemically unlike. One dislocation takes the defect.", "method": "Plane-wave PAW DFT in our DFT code, at 0 K, with no vibrations or spin–orbit coupling. Every run has a cutoff of 330 eV (the middle of its fade, and below the program's default for many elements) and Gaussian smearing of 0.01 eV. r²SCAN relaxed the structures, at its own lattice. The values in HSE06 and a dielectric-dependent r²SCAN hybrid (15.3% exact exchange, which is 1/ε∞ in r²SCAN) are single points on those. Each supercell's energy follows our DFT code's search for lower electronic states, magnetic ones included. The reference is a perfect supercell of 576 atoms with the same length along the line. Forces are under 0.02 eV/Å, at the k-point (¼, ¼, ¼). Charged cells have Kumagai and Oba's correction, with r²SCAN's static permittivity (a mean of 9.8), and the two cells are aligned by the potential at the atoms farthest from the cores. A charge counts only where our own test finds its carriers bound to the defect, and not spread through the cell or along a core. A carrier that only a hybrid's own relaxation would trap is missed.", "search": "At the core the learned potential PET-MAD made 88 relaxations, from unlike hollows and other places and from random leaps. At each charge of the main search another learned potential relaxed 68 starts. In 200 more in all, the interstitial had changed places with a near atom. DFT relaxed 26 structures: the lowest of those, and at other charges its own lowest and some with a bond opened. The perfect crystal was searched likewise, with 15 in DFT.", "known_errors": "This kind of calculation missed its small check against measurements. In Si, r²SCAN binds neutral O 44% and neutral B 90% more strongly than measured, and neutral Au 53% more weakly, though measurements average over sites. A weaker check of sites, mostly against images of nitride alloys, passed with 9 of 10: in eight cases in GaN, AlN and diamond (four from one experiment) r²SCAN puts the solute on the observed side of the core, as its size alone would, and in GaN it picks the dislocation that gathers more Al, but not the one that gathers more Mg. Binding energies in other hosts, and the charge levels, are unchecked. In 15 repeats, a cell with 1.8 times the atoms changed r²SCAN's binding by 0.025 eV (3%) on average, and by up to 0.08 eV (20%) for a charged dopant in GaAs. In 5, a longer line changed it by 0.016 eV (1%) on average. In 29 random cases, two searches from different seeds, one twice as wide and neither with exchanges of atoms, gave main values within 0.05 eV in 25. For a vacancy and an interstitial in SiC they differed by 0.6 and 0.7 eV (19 and 66%). In 6 cases the energy at some charge differed by over 0.1 eV, so the other charges and the levels are less sure. On 67 bindings in 14 semiconductors, r²SCAN in VASP differed by 0.024 eV (2%) on average, and at most by 0.18 eV (43%), for Cu in InP. That leaves out five in which VASP ended in another spin state, and those in which it gave no value. In 58 tests of r²SCAN, PBEsol and RPBE on small cells, these settings gave forces within 0.5% of those at 600 eV with the default cores.", "doubts": ["Some of these results are doubtful; see the notes after them."], "charge": {"at_the_core": 1, "in_the_perfect_crystal": 3}, "binding_energy_eV": {"r²SCAN": 6.24, "HSE06": 5.95, "dielectric-dependent r²SCAN hybrid": 6.3}, "agreement": "All find attraction. They span 0.35 eV, or 6% of their mean size.", "by_charge": {"+3": {"r²SCAN at the core": "not calculated", "r²SCAN in the perfect crystal": "a central Si with 4 C at 1.83–1.84 Å, 1.0 μB"}, "+2": {"r²SCAN at the core": "a central C with 1 C + 3 Si at 1.41–2.07 Å, 0.0 μB", "r²SCAN in the perfect crystal": "a central Si with 4 C at 1.83–1.84 Å, 0.0 μB", "binding_eV": {"r²SCAN": 6.13, "HSE06": 6.22}}, "+1": {"r²SCAN at the core": "a central C with 1 C + 2 Si at 1.48–2.00 Å, 1.0 μB", "r²SCAN in the perfect crystal": "a central Si with 4 C at 1.83–1.84 Å, 1.0 μB", "binding_eV": {"r²SCAN": 7.29, "HSE06": 7.44}}, "0": {"r²SCAN at the core": "a central C with 1 C + 3 Si at 1.53–2.03 Å, 0.0 μB", "r²SCAN in the perfect crystal": "2 Si + 2 C at 1.04–1.68 Å from the defect's middle, 0.0 μB", "binding_eV": {"r²SCAN": 7.68, "HSE06": 7.88}}, "−1": {"r²SCAN at the core": "a central C with 1 C + 1 Si at 1.43–1.78 Å, 1.0 μB, but not stable while the clean core is neutral, so the core itself may hold these carriers", "r²SCAN in the perfect crystal": "leaves electrons in a band"}, "−2": {"r²SCAN at the core": "leaves electrons in a band", "r²SCAN in the perfect crystal": "leaves electrons in a band"}}, "charge_levels": {"about": "Transitions between the charges that count, in eV above the perfect crystal's valence edge, so with no shallow, hydrogen-like ones. HSE06 has only the charges that r²SCAN makes stable, or nearly so, in or near its gap, at the core or in the crystal. The core's are given only within the window in which the clean core stays neutral, as judged by the clean array's bands and by opening a bond to trap two carriers.", "r²SCAN": {"crystal's_gap": 1.72, "in_the_perfect_crystal": {"+3/+2": 1.28, "+2/0": 1.42}, "window": [0.34, 1.66], "at_the_core": {"+1/0": 0.97}, "binding_eV_with_the_Fermi_level_at_the_window's_ends": [5.2, 7.68]}, "HSE06": {"crystal's_gap": 2.23, "in_the_perfect_crystal": {"+3/+2": 1.74, "+2/0": 1.85}, "window": [0.34, 2.18], "at_the_core": {"+2/+1": 0.75, "+1/0": 1.3}, "binding_eV_with_the_Fermi_level_at_the_window's_ends": [4.81, 7.88]}}, "by_place": {"about": "r²SCAN's binding at each unlike place that it relaxed, with the charge 0 there and in the perfect crystal. ", "columns": ["x from the core's middle (Å)", "y", "the clean site's volume (% over the crystal's)", "nearest atoms", "binding (eV)"], "rows": [[-0.5, 0.8, 18.5, "a central C with 1 C + 3 Si at 1.53–2.03 Å", 7.68], [-0.6, 0.5, 15.2, "a central C with 1 C + 1 Si at 1.39–1.79 Å, with 2 μB, for 0 in the crystal", 7.57], [-0.5, 0.4, 18.5, "a central Si with 2 C + 3 Si at 2.01–2.44 Å", 6.71], [-0.2, -0.1, 14.0, "a central Si with 1 C + 1 Si at 1.80–2.22 Å", 6.48], [-1.2, 2.1, 15.0, "a central Si with 3 C at 1.80–1.90 Å", 4.19]]}, "structures_in_r²SCAN": {"about": "Of the main states. Atoms are given in Å from the middle of the defect, with z along the line, and at the core y normal to {001}. The crystal's nearest neighbours are 1.89 Å apart. An interstitial's clean site is the six nearest atoms of the clean cell.", "clean_core": {"period_ang": 3.08, "in_6.16_ang_of_line": {"rings_of_3_4_5_or_7_atoms": {"5": 4, "7": 4}, "atoms_without_their_four_usual_neighbours": {"Si bonded to 3 C and 1 Si": 4}}, "shortest_and_longest_bonds_ang": {"Si–C": [1.8, 2.18], "Si–Si": [2.3, 2.3]}, "least_and_greatest_bond_angle_deg": [97, 129]}, "at_the_core": {"ang_from_the_core's_middle": 0.9, "side": "away from the extra half-plane (stretched)", "clean_site's_Voronoi_volume_percent_over_the_crystal's": 18.5, "electron's_potential_energy_at_the_clean_site_over_the_far_atoms'_eV": -0.51, "nearest_atoms": "a central C with 1 C + 2 Si at 1.48–2.00 Å", "host_atoms_that_moved_over_0.3_bonds": 2, "moment_added_to_the_cell_muB": 1.0, "charge_correction_eV": 0.09, "atoms": ["C -0.02 -0.01 0.05", "C 0.99 0.70 0.86", "Si 0.41 0.02 -1.90", "Si -1.72 -0.62 0.68", "Si 0.63 1.97 -0.55", "C -2.06 -1.73 -0.77", "Si 2.69 -0.43 0.85", "Si -1.80 -0.68 -2.29", "Si 0.62 1.70 2.44", "Si -0.70 -2.96 -0.72", "C -1.07 2.92 -0.66", "C -3.00 0.71 0.81", "C -1.82 -1.55 2.33"]}, "in_the_perfect_crystal": {"nearest_atoms": "a central Si with 4 C at 1.83–1.84 Å", "host_atoms_that_moved_over_0.3_bonds": 0, "moment_added_to_the_cell_muB": 1.0, "charge_correction_eV": 0.89, "atoms": ["Si 0.00 0.00 0.00", "C -0.87 0.58 1.50", "C -0.87 0.58 -1.51", "C 1.74 0.58 0.00", "C 0.00 -1.83 0.00", "Si 0.97 1.36 1.68", "Si 0.97 1.36 -1.68", "Si -1.94 1.36 0.00", "Si -0.98 -1.39 1.70", "Si -0.98 -1.39 -1.70", "Si 1.97 -1.39 0.00"]}}, "notes_on_the_results": {"doubts": ["Our DFT code warned of gap_may_close in HSE06 and the dielectric-dependent r²SCAN hybrid.", "Our DFT code warned of replaced_spins in r²SCAN.", "So whatever happens over about 5 Å from a core may owe more to the cell than to a lone dislocation."]}, "run_times": ["r²SCAN relaxation of the host alone in the dipole's cell, with a search for lower electronic states, in our DFT code (560 atoms): 261 s on 16 vCPUs (AMD EPYC).", "a search of a defect's sites and shapes, with the learned potential PET-MAD, 2 runs (560 to 576 atoms): 546 to 575 s each on 16 vCPUs (AMD EPYC, Intel Xeon).", "r²SCAN relaxation of the defect in the dipole's cell, with a search for lower electronic states, in our DFT code, 26 runs (561 atoms): 19 to 104 s each on one H100.", "relaxations with a learned potential, and not DFT, 18 runs (561 to 577 atoms): 11 to 31 s each on one shared H100.", "HSE06 single point of the defect in the dipole's cell, with a search for lower electronic states, in our DFT code, 4 runs (561 atoms): 29 to 33 s each on one H100.", "HSE06 single point of the host alone in the dipole's cell, with a search for lower electronic states, in our DFT code (560 atoms): 32 s on one H100.", "r²SCAN relaxation of carriers that the clean core traps, in the dipole's cell, with a search for lower electronic states, in our DFT code, 2 runs (560 atoms): 277 to 365 s each on 16 vCPUs (AMD EPYC).", "dielectric-dependent r²SCAN hybrid single point of the defect in the dipole's cell, with a search for lower electronic states, in our DFT code (561 atoms): 41 s on one H100.", "dielectric-dependent r²SCAN hybrid single point of the host alone in the dipole's cell, with a search for lower electronic states, in our DFT code (560 atoms): 39 s on one H200.", "r²SCAN relaxation of the host alone in the perfect supercell, with a search for lower electronic states, in our DFT code (576 atoms): 245 s on 16 vCPUs (AMD EPYC).", "r²SCAN relaxation of the defect in the perfect supercell, with a search for lower electronic states, in our DFT code, 15 runs (577 atoms): 18 to 37 s each on one H100.", "HSE06 single point of the defect in the perfect supercell, with a search for lower electronic states, in our DFT code, 4 runs (577 atoms): 30 to 58 s each on one H100.", "HSE06 single point of the host alone in the perfect supercell, with a search for lower electronic states, in our DFT code (576 atoms): 29 s on one H200.", "dielectric-dependent r²SCAN hybrid single point of the defect in the perfect supercell, with a search for lower electronic states, in our DFT code (577 atoms): 46 s on one H100.", "dielectric-dependent r²SCAN hybrid single point of the host alone in the perfect supercell, with a search for lower electronic states, in our DFT code (576 atoms): 36 s on one H200."]}